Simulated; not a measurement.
{"formula": "Pd5Cu", "space_group": "C2/m", "property": "magnetic ordering temperature, exchange couplings and magnons", "method": {"name": "r²SCAN linear response, with a classical Monte Carlo", "program": "The DFT code and UppASD 6.0.2"}, "notes": ["The spins are turned slightly, with all the electrons free to relax, and the energy is mapped on E = −Σ J e·e over pairs of unit vectors, so a positive J favours parallel spins.", "The Curie–Weiss temperature is much rougher than an ordering temperature, and can have the wrong sign where couplings compete.", "A coupling's neighbours are the number of such pairs that an atom of its first site has, on average.", "An element's sites are numbered as they come in the structure."], "caution": "Some of these results are doubtful; see the notes after them.", "values": {"curie_temperature_K": 181, "mean_field_temperature_K": 234, "curie_weiss_temperature_K": 234, "model_keeps_the_order": true, "magnon_bandwidth_meV": 605, "mean_spins_with_what_they_induce_μB": {"Pd1": 0.3, "Pd2": 0.27, "Pd3": 0.27}, "chief_couplings": [{"pair": "Pd2–Pd2", "distance_Å": 2.7, "neighbours": 1, "J_meV": 8.1}, {"pair": "Pd2–Pd2", "distance_Å": 2.76, "neighbours": 2, "J_meV": 3.6}, {"pair": "Pd1–Pd2", "distance_Å": 2.72, "neighbours": 4, "J_meV": 6.1}, {"pair": "Pd1–Pd3", "distance_Å": 2.73, "neighbours": 4, "J_meV": 6.5}, {"pair": "Pd3–Pd3", "distance_Å": 2.74, "neighbours": 3, "J_meV": 4.9}, {"pair": "Pd2–Pd3", "distance_Å": 2.74, "neighbours": 4, "J_meV": 5.1}]}, "structure": {"cell": {"a": 4.734, "b": 8.219, "c": 4.726, "beta": 109.37}, "sites": [["Pd", "2a", 0, 0, 0], ["Pd", "4g", 0, 0.336, 0], ["Pd", "4h", 0, 0.1664, 0.5], ["Cu", "2d", 0, 0.5, 0.5]], "relaxed_in": "r²SCAN", "starting_structure": "a calculated one from the Alexandria database"}, "ground_state": {"method": "r²SCAN", "program": "dft", "energy_above_hull_meV_per_atom": 11, "magnetic_order": "ferromagnetic"}, "notes_on_the_results": {"notes": ["In this calculation it is a metal.", "All of one atom's couplings add up to: Pd1 +68.4, Pd2 +61.9, Pd3 +54.3 meV. The model fades them out between 12 and 24 Å, and each sum is of the faded ones, though the chief couplings are given whole. Couplings that aren't listed change these sums markedly.", "In the model this order is stable against every small turn, so no spiral, canting or other order lies lower.", "Moments this small change their size as they turn, which the model leaves out, so the temperatures may be wrong by a factor of two or more.", "The magnons are from linear spin-wave theory without anisotropy, and the stiffness D of ħω = Dq² is 243 meV Å², the geometric mean of three principal values that run from 99 to 390. That is an exchange stiffness A of 1.6 pJ/m. But the long waves depend too much on distant couplings for that to be given as a value. The higher magnons would be broadened by the electrons' spin flips. The model holds these small moments at a fixed size, so its magnons may be far off.", "The response is on a k-mesh of 972 points, with a smearing of 0.1 eV.", "A metal's distant couplings converge slowly. In our test on 142 metals of up to 16 atoms, by the force theorem, a k-mesh 1.5 times as fine, with the couplings faded out by 36 Å, changed the mean-field temperature by a median 1%. It changed those stiffnesses and magnon speeds that we would give as values by a median 3%, and one in ten by over 14%, and it reversed the order's stability against small turns in 9 of the metals.", "The remaining notes are on the crystal's structure and ground state.", "Another structure of this formula, one from Alexandria in space group Cmmm, lies 10 meV per atom below the crystal.", "DFT often gives a metal weak moments that the real one lacks, so this one's may not be real."]}, "run_times": {"this_property": ["r²SCAN single point (6 atoms, 192 k-points, spin-polarised, light settings): 7 s on 4 vCPUs (AMD EPYC).", "r²SCAN single point with exchange couplings (6 atoms, 972 k-points, spin-polarised): 20 min on 4 vCPUs (Intel Xeon).", "UppASD, classical Heisenberg Monte Carlo temperature scan with the model's ground state and spin waves (5 spins and 8,427 couplings per cell, supercells of some thousands of spins): 12 min on 4 vCPUs (AMD EPYC).", "Together these used 2.2 vCPU-hours."]}}